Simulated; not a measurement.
{"material": "amorphous Ni₅₉Co₂₆Hf₁₅", "nominal_atomic_percent": {"Co": 26.0, "Hf": 15.0, "Ni": 59.0}, "how_its_cells_were_made": "The learned potential PET-OMat-S 1.0 cooled 4 melts of about 100 atoms (starting temperature 1800 to 2100 K) at 15 to 43 K/ps, with its pressure corrected to DFT's, to 45% of their starting temperature, and then to 300 K in a few ps. VASP, in r²SCAN at one k-point, with collinear spin from a ferromagnetic start, then relaxed each glass's atoms and volume at 0 K. So fast a quench leaves more disorder than a real glass has, and the composition may really crystallise or unmix.", "cell": "Number 2 of 4. One cell's values scatter about the glass's.", "atoms_in_the_cell": {"Co": 26, "Hf": 15, "Ni": 59}, "structure": {"method": "A learned potential's quench, relaxed in r²SCAN by VASP.", "cubic_cell_side_angstrom": 10.666, "positions_angstrom": {"Co": [[3.45, 2.95, 6.95], [9.88, 2.18, 0.99], [9.04, 0.37, 2.41], [5.87, 9.41, 0.28], [5.42, 7.78, 9.44], [0.65, 3.92, 3.79], [5.4, 4.43, 6.6], [3.37, 6.6, 9.19], [1.24, 2.53, 7.97], [0.42, 2.39, 5.66], [5.28, 2.43, 5.41], [0.1, 5.91, 9.99], [5.71, 5.51, 8.66], [6.47, 0.25, 2.28], [3.49, 8.2, 0.37], [2.7, 3.68, 2.66], [6.42, 4.05, 10.26], [0.71, 6.24, 5.66], [3.35, 5.31, 7.22], [7.76, 9.14, 9.48], [4.45, 9.91, 1.91], [9.59, 8.04, 4.94], [8.27, 9.73, 4.12], [8.92, 0.13, 0.21], [3.41, 10.45, 10.54], [1.81, 4.24, 5.79]], "Hf": [[3.61, 7.94, 3.31], [0.68, 8.76, 6.89], [0.84, 10.28, 0.88], [2.81, 1.8, 4.53], [2.37, 5.69, 0.93], [3.51, 9.02, 8.0], [2.02, 2.51, 0.02], [6.69, 0.11, 5.88], [7.33, 2.62, 1.63], [5.96, 2.33, 8.27], [0.15, 10.63, 4.43], [8.29, 4.74, 8.39], [7.57, 6.77, 0.08], [7.77, 6.79, 3.39], [9.26, 4.4, 5.29]], "Ni": [[8.76, 4.51, 0.38], [4.88, 5.87, 0.23], [9.93, 8.61, 2.7], [2.25, 5.81, 3.8], [3.38, 1.42, 8.7], [5.12, 7.03, 7.04], [6.55, 5.05, 1.83], [4.44, 5.45, 2.7], [10.47, 3.64, 9.67], [5.67, 7.48, 1.74], [6.25, 9.13, 7.61], [8.9, 4.54, 2.75], [6.59, 4.26, 4.19], [5.38, 6.53, 4.68], [7.39, 3.02, 6.28], [3.32, 1.37, 1.89], [1.2, 8.16, 4.2], [9.89, 6.37, 1.39], [3.97, 4.35, 4.73], [4.74, 0.24, 4.09], [5.05, 2.61, 3.07], [7.17, 8.0, 5.66], [1.59, 10.57, 8.98], [1.32, 7.85, 1.77], [10.52, 6.27, 3.51], [10.44, 1.32, 9.52], [7.19, 1.77, 4.05], [10.06, 9.72, 9.07], [8.9, 1.23, 5.68], [6.86, 0.77, 10.44], [2.28, 10.21, 2.97], [1.35, 6.64, 7.94], [9.64, 7.47, 8.81], [8.11, 0.6, 8.2], [6.12, 8.89, 3.6], [0.98, 1.79, 2.56], [4.85, 8.86, 5.58], [4.11, 3.88, 9.33], [9.76, 8.42, 0.32], [0.09, 4.71, 7.47], [5.28, 10.64, 8.95], [1.36, 8.16, 9.83], [4.81, 1.75, 10.65], [1.91, 4.59, 9.04], [0.37, 4.17, 1.46], [9.43, 2.62, 7.58], [8.75, 9.26, 6.95], [1.99, 0.71, 6.73], [8.32, 2.48, 9.77], [2.7, 9.7, 5.31], [2.92, 7.25, 5.89], [7.39, 7.17, 8.05], [7.77, 8.96, 1.67], [10.44, 0.47, 7.22], [9.51, 2.33, 3.57], [7.23, 5.69, 6.1], [4.38, 3.71, 1.05], [9.32, 6.68, 6.72], [4.33, 0.49, 6.61]]}}, "density": {"method": "The volume that VASP's r²SCAN gave after the learned potential's quench.", "known_error": "Against 31 measured amorphous metals it was 3% high on average, and its root-mean-square error in a change was 9%.", "g_per_cm3": 10.5}}